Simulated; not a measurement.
{"formula": "GdFe4Al8", "space_group": "I4/mmm", "property": "surface energy and work function", "of": {"face": "(1 1 0)", "termination": "half a plane of Fe, with 2 Al at 0.98 Å beneath it as cut"}, "method": {"name": "r²SCAN on a slab", "program": "dft", "known_error": "In our r²SCAN tests on four faces of Fe and Ni, work functions were 0.25 to 1.0 eV too low, and Fe's mean surface energy matched measurement; other magnets' are untested."}, "notes": ["The slab was started in the crystal's magnetic order, and no other was tried at the face.", "The surface stress is rough: in our test on one face of a metal, it went from 0.8 to 1.9 N/m with the mesh and the thickness.", "The moments are sizes, for each element's outermost atoms, however deep those lie. Each is within a sphere whose radius is about 0.4 of its atom's shortest bond, so a change in that bond at the face changes the value by that alone.", "The cut leaves half of one plane on each side, and a face that ends in a whole plane can have very different values.", "The cut breaks 32.4 Al–Al (2.76 to 3.17 Å), 25.9 Fe–Al (2.53 to 2.64 Å) and 6.5 Gd–Fe (3.33 Å) bonds per nm², for the two new faces together.", "The slab is bare and stoichiometric. A learned potential (PET-OMat, with Tb for Gd) chose its cut and starting positions, from which r²SCAN relaxed it. A reconstruction may have been missed, and no other thickness was tried.", "The remaining notes are on the crystal's structure and ground state.", "r²SCAN can give a metal moments that are too large, or that the real one lacks, and can choose the wrong order."], "values": {"surface_energy_J_per_m2": 2.0, "work_function_eV": 4.2, "tensile_surface_stress_averaged_over_directions_N_per_m": 0.6, "outer_atoms_move_out_from_slab_middle_A": {"Fe": -0.17}, "moment_within_spheres_of_topmost_atoms_μB": {"Fe": 2.76, "Gd": 7.18}, "their_moment_within_spheres_in_the_crystal_μB": {"Fe": 2.03, "Gd": 7.19}}, "structure": {"cell": {"a": 8.738, "c": 5.001}, "sites": [["Gd", "2a", 0, 0, 0], ["Fe", "8f", 0.25, 0.25, 0.25], ["Al", "8i", 0.3419, 0, 0], ["Al", "8j", 0.2779, 0.5, 0]], "relaxed_in": "r²SCAN", "starting_structure": "a calculated one from the Materials Project", "slab": {"atoms": 52, "thickness_A": 12.4, "surface_cell": {"a": 5.0, "b": 12.36, "gamma": 90.0}}}, "ground_state": {"method": "r²SCAN", "program": "dft", "energy_above_hull_meV_per_atom": 0, "magnetic_order": "ferrimagnetic"}, "notes_on_the_results": {"notes": ["Another cut of this face gives 1.98 J/m², as the mean of its two sides.", "Another cut of this face gives 1.99 J/m², as the mean of its two sides."]}, "run_times": {"this_property": ["The learned potential PET-OMat, first guess at the structure, which DFT may not use (13 atoms): 7 s on 4 vCPUs (Intel Xeon).", "The learned potential PET-OMat, screening and relaxations of candidate slabs, 3 runs (at most 96 atoms): from 55 s (1 face) to 2.8 min (12 faces) on 16 vCPUs (AMD EPYC), summing to 5.1 min.", "r²SCAN relaxation in a fixed cell, 6 runs (spin-polarised, cell with vacuum): from 57 s (26 atoms, 64 k-points, 4 steps) to 2.9 min (39 atoms, 36 k-points, 5 steps) on 16 vCPUs (Intel Xeon), summing to 11 min.", "r²SCAN single point, 10 runs (spin-polarised): from 11 s (13 atoms, 11×11×11 k-mesh) to 4.3 min (39 atoms, 81 k-points, cell with vacuum) on 16 vCPUs, summing to 22 min.", "Together these used 10 vCPU-hours.", "These runs were for 6 cuts of its faces together."]}}